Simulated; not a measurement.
{"formula": "Bi12TiO20", "space_group": "I23", "property": "effective masses", "method": {"name": "r²SCAN without spin–orbit coupling or phonons, as the bare bands' conductivity masses, averaged over each edge's carriers at 300 K", "program": "The DFT code and BoltzTraP2 26.3.1", "known_error": "Without spin–orbit coupling, masses in compounds of Tl, Pb, Bi, Po or At can be far off, and in our tests on two lead chalcogenides were about four times the measured ones or more."}, "notes": ["The distance to the next band is the least at one k-point, among the states within 0.1 eV of the edge.", "Spin–orbit coupling on its heavy atoms can change the masses markedly.", "The remaining notes are on the crystal's structure and ground state.", "With spin–orbit coupling a gap in r²SCAN is usually too narrow, so it needn't be nearer the real one than the gap without."], "caution": "The crystal's structure or ground state is in some doubt; see the notes after the results.", "structure": {"cell": {"a": 10.217}, "sites": [["Bi", "24f", 0.0159, 0.1769, 0.3189], ["Ti", "2a", 0, 0, 0], ["O", "8c", 0.1932, 0.1932, 0.1932], ["O", "8c", 0.3967, 0.3967, 0.3967], ["O", "24f", 0.0125, 0.3667, 0.7478]], "relaxed_in": "r²SCAN", "starting_structure": "a calculated one from the Materials Project"}, "values": {"electron_mass_mₑ": 0.72, "electron_density_of_states_mass_mₑ": 1.5, "effective_density_of_conduction_states_at_300_K_per_cm3": 4.8e+19, "conduction_bottom_at": "H", "distance_to_the_next_conduction_band_eV": 0.0, "hole_mass_mₑ": 1.4, "hole_density_of_states_mass_mₑ": 2.8, "effective_density_of_valence_states_at_300_K_per_cm3": 1.2e+20, "valence_top_at": "Γ", "distance_to_the_next_valence_band_eV": 0.0}, "ground_state": {"method": "r²SCAN", "program": "dft", "energy_above_hull_meV_per_atom": 0, "magnetic_order": "none"}, "notes_on_the_results": {"notes": ["Two bands meet at the conduction bottom.", "Three bands meet at the valence top.", "The remaining notes are on the crystal's structure and ground state.", "The ground state's band edges weren't searched for again with spin–orbit coupling, so its gap with that may be too wide.", "Without spin–orbit coupling, a wide gap in r²SCAN of an oxide of Bi is typically within about 10% of the measured edge of absorption."]}, "run_times": {"this_property": ["r²SCAN single point with band energies (33 atoms, 3×3×3 k-mesh, bands at 11 k-points): 72 s on 4 vCPUs (Intel Xeon Platinum 8488C).", "r²SCAN single point with band energies, 3 runs (33 atoms, 3×3×3 k-mesh): from 6 s (bands at 67 k-points) to 12 s (bands at 180 k-points) on one H100 GPU, summing to 24 s.", "r²SCAN single point with band energies, 2 runs (33 atoms, 3×3×3 k-mesh, bands at 320 k-points): 3.4 to 6.5 min each on 16 vCPUs.", "BoltzTraP2, band interpolation and Boltzmann transport (33 atoms, 8 bands, 307 irreducible k-points): 9 s on 4 vCPUs (AMD EPYC).", "Together these used 2.7 vCPU-hours and 24 s of an H100."]}}